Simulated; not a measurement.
{"material": "amorphous SiO₂/largely crystalline HfO₂ with an oxide layer of 50% In and 50% Li", "family": "dipole layers between amorphous silica and largely crystalline hafnia", "design": {"dopant": "Li", "codopant": "In", "share": 50}, "added_cations_1e14_per_cm2": {"In": 3.63, "Li": 3.63}, "method": "Learned potentials made this structure. NEP89 quenched the two films, and PET-MAD relaxed them, and then, with every mass set to 25 u, melted the middle of the stack at 5000 K, held it at 3200 K for 4.5 ps, cooled it to 1400 K in 9 ps and then to 100 K, and relaxed it. r²SCAN at 500 eV (PAW, Γ point, dipole correction) then relaxed it for up to 12 steps, towards 0.12 eV/Å. Atoms tagged 0 stayed where the potentials put them, and those tagged 2 moved as one body. The undoped stacks' and crystalline oxides' values were calculated beforehand in the DFT code, with the same PAW files. A threshold shift is the vacuum step of a blank, which is the same stack with a layer of HfO₂, less this stack's.", "check_against_measurements": "This method missed its check: for six elements, differences between mean shifts were 0.32 V off, where 0.25 was allowed and predicting no change gives 0.44. That supports a large change's direction, and not its size. The other quantities are unchecked. No measured shift was compared for In. No measured shift was compared for Li.", "limits": "There is no silicon channel, gate metal or fixed charge, and the layer was put at the interface by hand. The potentials have no explicit long-range electrostatics. PET-MAD's energies favour large dipoles more than r²SCAN's do, so it probably exaggerates differences between layers. The slab's free faces can set its gap. The melt's height is fixed by an assumed volume for each oxide, which the added thickness mostly repeats.", "note": "This is one small glass. Its step scatters from glass to glass by 0.6 to 1.2 V, depending on the layer, so only the mean of many is a prediction. A state's shares are as the DFT code divides it among the atoms, and another division would give other shares.", "zero_of_the_shifts": "The blank only adds HfO₂ to HfO₂, which should shift nothing, yet its vacuum step lies 0.26 ± 0.05 V from that of the stack with no layer, for an unknown cause. So the zero of these shifts is unsure by about that much, and those from the blank were mostly more negative than the measured ones.", "threshold_shift_of_all_cells_V": {"mean": -0.662, "standard_error": 0.074, "cells": 127, "mean_from_the_stack_with_no_layer": -0.394}, "r2SCAN": {"vacuum_step_hafnia_less_silica_eV": -1.52, "slab_gap_eV": 3.535, "highest_filled_state_shares": {"O": 0.95, "Si": 0.0, "Hf": 0.05, "Li": 0.0, "In": 0.0}, "lowest_empty_state_shares": {"O": 0.54, "Si": 0.02, "Hf": 0.12, "Li": 0.02, "In": 0.3}, "threshold_shift_V": -0.124, "largest_force_left_eV_per_angstrom": 0.073, "dopants": {"In": {"effective_coordination_number": 4.9, "oxygen_bond_angstrom": 2.125, "share_of_its_oxygens_on_Si": 0.42, "share_of_its_oxygens_on_Hf": 0.63}, "Li": {"effective_coordination_number": 3.04, "oxygen_bond_angstrom": 2.008, "share_of_its_oxygens_on_Si": 0.62, "share_of_its_oxygens_on_Hf": 0.54}}, "Si_O_Si_bridges": 42, "oxygens_on_one_Si": 12, "O_O_bonds": 0}, "structure_from_the_learned_potentials": {"cell_angstrom": [10.5, 10.5, 28.0], "elements": "O Si Si O O Si Si O O Si O O Si O O O O O Si O O O O O O O O O Si O O Si O O O Si Si O O O Si O O O Si O O Si O O Si Si Si O Si O O O O Si O O Si Si Si O Si Si O O O O O O Hf O Hf Hf O O O O Hf Hf O Hf O O O O O O Hf Hf O O Hf Hf O O Hf O O Hf Hf O O O O Hf Hf O O Hf O O Hf O O O O O Hf O O Hf O Hf O Hf O O O O Hf O O O Hf O O O O Hf O O O Li O Li O Li In O In In O Li O In", "tags": "0111010000010110100011110101010100000000111101111010001110010101110110011122112221212211122212112211221222211112112111221212121112222212112211211111111111111111", "positions_angstrom": [[0.079, 10.281, 7.647], [6.519, 1.576, 17.109], [7.064, 6.381, 9.779], [0.927, 3.52, 9.783], [1.404, 2.57, 7.443], [6.646, 3.404, 9.072], [5.028, 10.358, 7.012], [2.867, 2.865, 5.333], [10.083, 4.404, 7.667], [9.795, 4.608, 6.056], [2.537, 8.238, 8.416], [7.923, 3.022, 9.88], [1.362, 2.436, 5.822], [7.036, 7.718, 18.058], [4.606, 0.503, 11.435], [9.0, 10.304, 5.488], [6.345, 7.689, 9.122], [5.268, 10.115, 8.591], [1.043, 3.939, 8.243], [8.203, 4.44, 5.704], [8.279, 9.283, 8.909], [6.788, 6.535, 11.383], [2.358, 7.163, 11.709], [8.68, 6.35, 9.749], [4.459, 1.349, 6.708], [0.858, 8.757, 10.336], [0.972, 0.906, 5.432], [5.175, 8.468, 12.362], [0.024, 10.211, 6.01], [3.676, 5.573, 9.749], [4.045, 9.175, 6.479], [4.569, 2.093, 11.026], [6.815, 3.069, 7.488], [0.403, 8.743, 5.489], [2.076, 5.134, 7.848], [9.358, 0.05, 8.7], [3.682, 5.298, 8.07], [0.218, 3.483, 5.295], [10.279, 6.094, 5.606], [7.656, 1.917, 5.369], [5.677, 6.942, 12.452], [9.777, 8.999, 17.09], [9.693, 4.62, 11.583], [2.994, 2.278, 10.699], [0.621, 7.326, 6.229], [6.388, 5.048, 9.158], [5.045, 2.945, 12.318], [5.707, 9.99, 12.04], [6.753, 9.783, 10.821], [2.228, 7.192, 6.018], [9.883, 5.963, 10.784], [4.264, 2.882, 6.179], [7.805, 0.562, 6.233], [8.265, 0.832, 7.778], [0.964, 8.02, 11.847], [5.372, 2.572, 9.7], [2.833, 4.366, 15.04], [6.435, 10.212, 6.229], [4.238, 3.925, 7.437], [3.094, 5.785, 11.268], [4.31, 6.599, 7.317], [0.777, 6.265, 9.899], [3.308, 7.849, 7.027], [1.71, 3.128, 11.163], [1.129, 7.691, 9.092], [9.816, 0.753, 10.062], [7.058, 3.302, 5.917], [6.666, 9.29, 9.274], [4.398, 5.873, 12.323], [5.545, 3.432, 5.3], [0.199, 7.421, 7.813], [10.103, 7.099, 11.999], [10.022, 5.628, 17.135], [9.879, 0.293, 19.082], [4.37, 3.816, 21.179], [0.488, 3.819, 22.654], [5.735, 9.131, 18.579], [0.659, 9.067, 18.545], [5.785, 5.571, 20.696], [3.255, 5.566, 20.891], [2.93, 0.315, 22.702], [1.931, 7.413, 18.403], [7.033, 2.065, 22.28], [0.843, 5.763, 18.679], [8.507, 5.566, 20.892], [7.034, 9.064, 22.28], [7.219, 2.781, 17.899], [4.463, 9.133, 16.973], [2.019, 4.692, 17.524], [8.179, 7.314, 22.703], [5.738, 3.819, 22.651], [5.782, 2.069, 20.694], [8.842, 3.839, 17.324], [1.784, 9.063, 22.281], [6.269, 6.425, 13.869], [7.299, 1.653, 15.607], [1.784, 5.565, 22.282], [4.371, 7.316, 21.181], [6.342, 0.113, 13.394], [7.499, 5.365, 17.445], [1.784, 2.065, 22.28], [0.488, 0.319, 22.653], [8.254, 2.362, 13.169], [9.621, 3.816, 21.18], [9.62, 7.317, 21.18], [0.488, 7.32, 22.656], [0.533, 2.07, 20.696], [4.884, 1.703, 16.889], [8.743, 7.586, 15.144], [9.192, 1.863, 14.832], [3.769, 3.639, 16.899], [3.256, 9.065, 20.892], [10.073, 3.758, 18.962], [4.531, 5.481, 14.566], [8.18, 0.314, 22.702], [1.931, 9.447, 16.657], [5.727, 5.742, 18.443], [1.846, 0.233, 18.881], [2.929, 7.313, 22.704], [3.256, 2.068, 20.89], [9.877, 7.322, 19.044], [8.506, 9.066, 20.891], [3.072, 7.649, 16.531], [2.93, 3.815, 22.705], [1.24, 7.08, 15.608], [9.62, 0.317, 21.178], [2.319, 2.142, 17.274], [3.308, 0.33, 17.49], [4.461, 0.167, 19.09], [4.369, 0.316, 21.179], [5.738, 0.32, 22.652], [0.535, 5.57, 20.697], [8.506, 2.067, 20.89], [5.737, 7.319, 22.655], [8.704, 7.23, 17.105], [0.534, 9.069, 20.696], [9.774, 1.899, 16.998], [3.727, 7.262, 14.765], [7.035, 5.565, 22.281], [5.785, 9.069, 20.697], [4.661, 7.346, 19.059], [4.587, 4.09, 18.737], [8.18, 3.815, 22.704], [0.602, 1.848, 18.561], [9.725, 3.834, 15.348], [0.962, 9.091, 13.018], [5.312, 3.707, 15.265], [7.734, 9.687, 14.402], [6.91, 0.11, 17.692], [8.816, 0.116, 17.577], [0.712, 2.213, 12.042], [0.738, 0.282, 11.227], [0.143, 8.763, 14.958], [2.25, 4.522, 11.824], [9.266, 2.577, 11.242], [0.949, 5.032, 15.503], [4.527, 5.804, 16.736], [8.236, 6.491, 13.693], [9.535, 10.49, 14.632], [6.164, 2.244, 13.835]]}, "structure_after_r2SCAN": {"cell_angstrom": [10.5, 10.5, 28.0], "elements": "O Si Si O O Si Si O O Si O O Si O O O O O Si O O O O O O O O O Si O O Si O O O Si Si O O O Si O O O Si O O Si O O Si Si Si O Si O O O O Si O O Si Si Si O Si Si O O O O O O Hf O Hf Hf O O O O Hf Hf O Hf O O O O O O Hf Hf O O Hf Hf O O Hf O O Hf Hf O O O O Hf Hf O O Hf O O Hf O O O O O Hf O O Hf O Hf O Hf O O O O Hf O O O Hf O O O O Hf O O O Li O Li O Li In O In In O Li O In", "tags": "0111010000010110100011110101010100000000111101111010001110010101110110011122112221212211122212112211221222211112112111221212121112222212112211211111111111111111", "positions_angstrom": [[0.079, 10.281, 7.647], [6.955, 1.488, 16.864], [7.142, 6.453, 9.678], [0.98, 3.496, 9.806], [1.404, 2.57, 7.443], [6.678, 3.468, 9.051], [5.028, 10.358, 7.012], [2.867, 2.865, 5.333], [10.083, 4.404, 7.667], [9.795, 4.608, 6.056], [2.537, 8.238, 8.416], [8.012, 3.1, 9.756], [1.362, 2.436, 5.822], [7.406, 7.507, 17.782], [4.738, 0.629, 11.558], [9.0, 10.304, 5.488], [6.382, 7.723, 8.996], [5.268, 10.115, 8.591], [1.043, 3.939, 8.243], [8.203, 4.44, 5.704], [8.305, 9.288, 8.918], [6.92, 6.716, 11.265], [2.474, 7.228, 11.584], [8.761, 6.404, 9.653], [4.459, 1.349, 6.708], [0.845, 8.781, 10.248], [0.972, 0.906, 5.432], [5.242, 8.516, 12.349], [0.024, 10.211, 6.01], [3.711, 5.538, 9.708], [4.045, 9.175, 6.479], [4.672, 2.212, 11.127], [6.815, 3.069, 7.488], [0.403, 8.743, 5.489], [2.076, 5.134, 7.848], [9.358, 0.05, 8.7], [3.682, 5.298, 8.07], [0.218, 3.483, 5.295], [10.279, 6.094, 5.606], [7.656, 1.917, 5.369], [5.797, 7.005, 12.362], [10.128, 8.847, 16.752], [9.688, 4.686, 11.534], [3.084, 2.366, 10.838], [0.621, 7.326, 6.229], [6.44, 5.108, 9.119], [5.192, 3.073, 12.404], [5.81, 10.023, 12.055], [6.772, 9.812, 10.776], [2.228, 7.192, 6.018], [9.927, 6.017, 10.726], [4.264, 2.882, 6.179], [7.805, 0.562, 6.233], [8.265, 0.832, 7.778], [1.068, 8.051, 11.728], [5.434, 2.666, 9.769], [3.152, 4.14, 14.718], [6.435, 10.212, 6.229], [4.238, 3.925, 7.437], [3.181, 5.825, 11.212], [4.31, 6.599, 7.317], [0.836, 6.267, 9.872], [3.308, 7.849, 7.027], [1.767, 3.19, 11.226], [1.142, 7.692, 9.057], [9.858, 0.773, 10.045], [7.058, 3.302, 5.917], [6.678, 9.313, 9.237], [4.569, 5.895, 12.109], [5.545, 3.432, 5.3], [0.199, 7.421, 7.813], [10.203, 7.143, 11.949], [10.325, 5.45, 16.755], [10.274, 0.178, 18.656], [4.768, 3.683, 20.769], [0.887, 3.686, 22.244], [6.13, 8.989, 18.167], [1.049, 8.941, 18.164], [6.184, 5.438, 20.287], [3.654, 5.433, 20.481], [3.328, 0.182, 22.292], [2.277, 7.25, 18.017], [7.432, 1.932, 21.87], [1.157, 5.607, 18.274], [8.906, 5.433, 20.482], [7.433, 8.932, 21.87], [7.642, 2.605, 17.793], [4.845, 8.972, 16.568], [2.355, 4.522, 17.176], [8.578, 7.181, 22.294], [6.137, 3.686, 22.242], [6.181, 1.936, 20.284], [9.144, 3.641, 16.897], [2.183, 8.93, 21.871], [6.485, 6.374, 13.681], [7.82, 1.857, 15.432], [2.183, 5.432, 21.872], [4.77, 7.183, 20.771], [6.535, 0.056, 13.4], [7.808, 5.192, 16.989], [2.183, 1.932, 21.87], [0.887, 0.186, 22.243], [8.403, 2.236, 12.899], [10.02, 3.683, 20.77], [10.019, 7.184, 20.77], [0.886, 7.187, 22.246], [0.932, 1.937, 20.286], [5.327, 1.559, 16.557], [8.982, 7.539, 14.836], [9.654, 1.813, 14.368], [4.12, 3.487, 16.608], [3.655, 8.932, 20.482], [10.407, 3.608, 18.556], [4.816, 5.252, 14.258], [8.578, 0.182, 22.292], [2.29, 9.308, 16.286], [6.09, 5.621, 18.061], [2.249, 0.095, 18.491], [3.328, 7.18, 22.294], [3.654, 1.935, 20.481], [10.238, 7.183, 18.653], [8.905, 8.934, 20.482], [3.432, 7.493, 16.2], [3.329, 3.682, 22.295], [1.526, 6.964, 15.29], [10.019, 0.184, 20.769], [2.724, 1.979, 16.895], [3.703, 0.18, 17.099], [4.871, 0.015, 18.683], [4.768, 0.184, 20.769], [6.136, 0.187, 22.242], [0.934, 5.437, 20.287], [8.905, 1.934, 20.48], [6.136, 7.186, 22.245], [9.035, 7.053, 16.758], [0.933, 8.936, 20.286], [10.256, 1.799, 16.547], [3.95, 7.019, 14.416], [7.434, 5.432, 21.871], [6.184, 8.936, 20.287], [5.016, 7.232, 18.655], [4.961, 3.949, 18.408], [8.579, 3.682, 22.294], [0.995, 1.729, 18.152], [10.087, 3.756, 14.914], [1.168, 9.193, 12.82], [5.677, 3.629, 15.134], [8.043, 9.48, 14.254], [7.335, -0.05, 17.252], [9.264, 0.023, 17.072], [0.752, 2.303, 12.145], [0.73, 0.202, 11.276], [0.426, 8.692, 14.737], [2.279, 4.622, 11.835], [9.371, 2.64, 11.066], [1.294, 4.924, 15.111], [4.809, 5.688, 16.416], [8.478, 6.422, 13.395], [9.762, 10.394, 14.378], [6.454, 2.167, 13.755]]}, "run_times": ["melt and quench of 2 cells with the learned potential PET-MAD, 64 runs (160 atoms): 4,083 to 8,524 s each on 4 vCPUs (AMD EPYC).", "r²SCAN relaxation, 127 runs (160 atoms): 105 to 904 s each on 16 vCPUs (AMD EPYC, Intel Xeon).", "HSE06 single point, 4 runs (160 atoms): 442 to 1,433 s each on 16 vCPUs (AMD EPYC, Intel Xeon)."]}